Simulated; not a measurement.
{"formula": "CeScI6", "space_group": "P-31m", "property": "effective masses", "method": {"name": "r²SCAN+rVV10 without spin–orbit coupling or phonons, as the bare bands' conductivity masses, averaged over each edge's carriers at 300 K", "program": "The DFT code and BoltzTraP2 26.3.1"}, "notes": ["A carrier's mass is the harmonic mean over directions.", "The distance to the next band is the least at one k-point, among the states within 0.1 eV of the edge.", "A density-of-states mass is that of one band with both spins which would hold as many carriers.", "Spin–orbit coupling on its heavy atoms can change the masses markedly.", "The moments are held in their order, which a real crystal may have lost at 300 K. Another order, even of nearly the same energy, can halve or double a heavy mass.", "Values are capped at 50 mₑ. A heavier mass is only rough, and the interpolation's noise can make it far too light.", "Coordinates of k are in the reciprocal axes of the conventional cell.", "The remaining notes are on the crystal's structure and ground state.", "r²SCAN leaves the 4f electron of trivalent Ce at the Fermi level, which can make an insulator a metal. A partly filled 4f shell has several states in r²SCAN, and a calculation can end in one that is up to 0.1 eV per atom above the lowest.", "r²SCAN+rVV10 can choose the wrong magnetic order, or give one to a crystal that really has none."], "caution": "Some of these results are doubtful; see the notes after them.", "values": {"electron_mass_mₑ": 11, "electron_masses_by_direction_mₑ": {"in the ab plane": 11, "along c": 9.1}, "electron_density_of_states_mass_mₑ": 4.7, "effective_density_of_conduction_states_at_300_K_per_cm3": 2.5e+20, "conduction_bottom_at": "near k = (0.66, −0.33, 0.07)", "distance_to_the_next_conduction_band_of_its_spin_eV": 0.19, "distance_to_the_conduction_bottom_of_the_other_spin_eV": 0.11, "hole_mass_mₑ": "over 50", "hole_masses_by_direction_mₑ": {"in the ab plane": "over 50", "along c": "over 50"}, "hole_density_of_states_mass_mₑ": 16, "effective_density_of_valence_states_at_300_K_per_cm3": 1.6e+21, "valence_top_at": "Γ", "distance_to_the_next_valence_band_of_its_spin_eV": 0.91, "distance_to_the_valence_top_of_the_other_spin_eV": 0.93}, "structure": {"cell": {"a": 7.292, "c": 7.537}, "sites": [["Ce", "1a", 0, 0, 0], ["Sc", "1b", 0, 0, 0.5], ["I", "6k", 0.3231, 0, 0.2746]], "relaxed_in": "r²SCAN+rVV10", "starting_structure": "a calculated one from the Alexandria database"}, "ground_state": {"method": "r²SCAN+rVV10", "program": "dft", "energy_above_hull_meV_per_atom": 74, "magnetic_order": "ferromagnetic", "kind_of_order_is_decided_in_this_method": false}, "notes_on_the_results": {"notes": ["Holes, whose edge lies at Γ: 720 mₑ in the ab plane and 78 along c, with a harmonic mean of 190. Their density-of-states mass, that of one band with both spins which would hold as many carriers as all their valleys do, is 15.7 mₑ. At the edge's own wavevector, the next band of its spin lies 1.07 eV lower. Among the states within 0.1 eV of the edge, that vertical distance falls to about 0.91 eV. The other spin's edge lies about 0.93 eV lower.", "HSE06 puts the conduction bottom at K, so the electrons' masses may differ from these.", "HSE06 puts the valence top at K, so the holes' masses may differ from these.", "The gap of these bands, 0.87 eV, is well under HSE06's, 2.40, so their edges may be other states than the real ones, or have other shapes.", "The conduction band may be cerium's 4f, which r²SCAN misplaces.", "The remaining notes are on the crystal's structure and ground state.", "The crystal's relaxation began in space group C2/m with 8 atoms in the primitive cell, and ended within 0.03 Å of the higher symmetry of space group P-31m.", "The magnetic order is undecided, since the runs disagree on how the lowest states rank.", "The magnetic order is in doubt, since the runs that ranked the orders may have filled the orbitals differently.", "Beside the open 4f shell of trivalent Ce, the gap in r²SCAN+rVV10 usually opens at the 4f levels, and one of this size was typically a third of HSE06's in our tests."], "on_the_method": {"known_error": "We have no test on magnets or on bands as narrow as its electrons' and holes', whose masses depend strongly on the functional, and whose real carriers often hop as small polarons."}}, "run_times": {"this_property": ["r²SCAN+rVV10 single point with band energies, 5 runs (8 atoms, 5×5×5 k-mesh, spin-polarised): from 26 s (bands at 33 k-points) to 78 s (bands at 320 k-points) on 16 vCPUs (Intel Xeon), summing to 4.5 min.", "r²SCAN+rVV10 single point with band energies (8 atoms, 5×5×5 k-mesh, bands at 1 k-point, spin-polarised): 63 s on 4 vCPUs (Intel Xeon).", "BoltzTraP2, band interpolation and Boltzmann transport (8 atoms, 6 bands, 214 irreducible k-points): 5 s on 4 vCPUs (Intel Xeon).", "Together these used 77 vCPU-minutes."]}}